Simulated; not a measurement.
{"series": "Guests put into the same voids of amorphous Ta₃₉Al₁₄N₄₇, in which only the guest changes", "guest": "B", "host": "amorphous Ta₃₉Al₁₄N₄₇", "what": "One extra B atom, put in turn into each cell's roomiest void and the roomiest that lies 4.5 Å or more from that, and the lowest way that was found out of the place in which it comes to rest. That can be the site of a host atom, which it has pushed away. These are single hops, often uphill or with neighbours moving too, and not a path across the film.", "method": "Plane-wave PAW DFT in our DFT code, in neutral cells at the host's own lattice, with a Gaussian smearing of 0.1 eV and no vibrational terms. r²SCAN relaxed the atoms to about 0.025 eV/Å, and ran climbing-image elastic bands to 0.06, at the one k-point (¼, ¼, ¼) and without the program's default test that a top has only one unstable direction. Its energies are single points with a search for lower electronic states, on a shifted 2×2×2 mesh, with a smooth cutoff centred on 510 eV, and are extrapolated to no smearing. PBEsol and RPBE have the same structures, scaled to the host's volume in that functional, with no relaxation or search of their own, so a very low barrier can come out negative. They start from r²SCAN's state, or for a foreign guest from V to Ni afresh, with a moment on it.", "search": "The learned potential PET-MAD-S 1.6 let the guest fall, up to six times, to any lower state that it found within 2 Å or behind a barrier under 0.3 eV. It then pulled it in up to 16 directions until it rested in a well 2 Å or more away, and relaxed up to six of those paths. r²SCAN ran up to four of the lowest. From r²SCAN's start, another learned potential then made bands to up to 32 points around the guest, and r²SCAN ran up to three of the lowest. Where r²SCAN met a lower start, both searches proposed again from there, for up to six rounds in all. r²SCAN's lowest band from the last start that moves the guest 1.8 Å or more is given, with any that ends in a well preferred.", "definitions": "The solution energy is the cell's with the guest, less the host's and that of an atom of the guest's element. Where the host relaxed to a lower state once the guest was taken out, that state is the reference (host_settled_by_eV). The barrier is the path's top over its start, and the top over the element is the sum of those two. Any settling of the glass along the path counts in its top and end. An element's reference is its crystal, relaxed in each functional: α-rhombohedral B. A rate is (kT/h) exp(−barrier/kT), with that prefactor assumed, for a guest that is already at the start. It ignores the hop back, and so is no rate of diffusion. Neighbours lie within 0.45 Å of the sum of the two covalent radii. Charges and volumes are Bader's, and are null where the program warned of unstable basins at or beside the guest, and for Be, whose charges proved erratic. Moments are Hirshfeld's, and in a host that is otherwise no magnet a small one on the cell alone may be an artefact. atoms_near lists those within 3.6 Å of the guest, by their x, y and z from it in Å. band is at the one k-point, and gives each image's distance of the guest from its start in Å, and its energy in eV. Of the other bands, an unfinished one was usually stopped as too high, so its top is no saddle, and one to no well ends under 0.05 eV below its top. band's_warnings are the program's own codes. estimated_change_at_a_relaxed_volume_eV comes from the pressures and the bulk modulus, and isn't included in any value.", "lab_check": "This missed its check. It rests on three loose measurements of Cu's activation energy, with a mark of 25% on average. The last probably includes the energy of solution, and our mean top over the element is 58% under it. We found no value that we could use for amorphous Ta–N, Ta–Si–N, Ti–Si–N, W–N or a carbide. In 32 scored cases in metallic glasses the same barrier was on average 53% off, and too low in all. So these single hops' barriers and rates shouldn't be taken for those of long-range diffusion. No solution energy was checked.", "known_errors": "Sites differ, so in nitrides and carbides a case's mean solution energy has a standard error of about 0.24 eV (34% of its typical size), and its mean barrier one of 0.23 eV (18%). In other hosts those are 0.16 eV (26%) and 0.18 eV (16%). A missed path leaves a barrier too high, and a missed site leaves a solution energy too high and usually its barrier too low. A settling of the glass that no run exposed counts as binding, and leaves a solution energy too low. The later rounds of the search lowered the first round's top by over 0.1 eV in 161 of 791 voids. In 5% of hops the motion across the top is chiefly the host's, so the barrier of the guest's own step may differ. In 15 cases, a search twice as hard from another seed moved 90 solution energies by a mean of 0.24 eV (31% of their mean size): 22 down and 14 up by over 0.1 eV, and at worst by 2.0. It moved 88 barriers by a mean of 0.29 eV (22% of their mean size): 22 down and 24 up by over 0.1 eV, and at worst by 2.5. It moved those 15 cases' mean barriers by a mean of 0.16 eV (12% of their mean size). Going from the one k-point to the mesh moved 1309 barriers of voids and vacancies by a mean of 0.05 eV (5% of their mean size), and a 3×3×3 mesh then moved 16 voids' barriers by a mean of 0.02 eV (1% of their mean size). VASP's r²SCAN, on the same structures, differed from 23 barriers by a mean of 0.005 eV (0.5% of their mean size). The test of a top's order left 13 voids' barriers unchanged, 12 of them in metallic glasses. Three more, in trial cells of nitrides, gave no comparison, as the repeat found a lower start. No larger cell was tried.", "the_host": {"cells": "3 periodic cells with no surface, chosen from four or five for a low energy and no strong Bragg peak, though so small a cell can be partly ordered or demixed. Learned potentials quenched them from the melt (NEP89, under 1 GPa, at about 500 and 600 K/ps; PET-MAD-S 1.6 at about 200 K/ps), with springs to keep hot anions from pairing. The learned PET-MAD-S 1.6 annealed each briefly and kept whichever of 430 or more local disturbances, swaps of unlike atoms among them, lowered it, and r²SCAN relaxed it to about zero stress. Such a glass can still settle further, and a deposited film can be more porous, less pure or crystalline.", "atoms_in_a_cell": {"Al": 16, "N": 52, "Ta": 44}, "in_r²SCAN_without_spin": {"density_g_cm3": 11.05, "one_cell's_rough_bulk_modulus_GPa": 220, "states_at_the_Fermi_level_per_eV_and_atom": 0.23}}, "over_the_voids": {"top_over_the_element_eV": {"count": 6, "mean": {"r²SCAN": 2.0, "PBEsol": 1.84, "RPBE": 1.91}, "r²SCAN's_range": [0.92, 2.99], "r²SCAN's_standard_error": 0.33, "methods'_agreement_beyond_0.05_eV": {"on_each_member's_sign": {"agree": 6, "disagree": 0}, "on_each_pair's_order": {"agree": 15, "disagree": 0}}}}, "voids": [{"cell": 1, "top_over_the_element_eV": {"r²SCAN": 2.99, "PBEsol": 2.76, "RPBE": 2.76}, "in_r²SCAN": {"start's_distance_from_the_void_Å": 0.8, "at_the_start": {"neighbours": {"Al": {"count": 1, "shortest_Å": 2.34, "mean_Å": 2.34}, "N": {"count": 3, "shortest_Å": 1.45, "mean_Å": 1.47}, "Ta": {"count": 3, "shortest_Å": 2.57, "mean_Å": 2.74}}, "charge_e": 2.22, "volume_Å³": 1.9, "moment_μB": 0.0, "atoms_near": "N 1.03 -1.00 0.17; N -0.67 0.80 1.01; N -0.48 0.27 -1.41; Al -1.77 1.42 -0.60; Ta 0.04 -1.88 -1.75; Ta -0.21 -2.59 1.07; Ta 1.07 1.35 -2.25; N -1.63 -2.35 -0.41; Al 2.60 -1.08 -0.89; N 2.69 0.83 -1.08; N 0.89 2.97 -0.37; Al 2.71 1.40 0.68; Ta -2.52 0.39 1.92; Ta 0.33 0.33 3.22; Ta 0.14 2.83 1.63; N 1.68 1.71 2.29; N 0.50 -1.73 2.91; N 1.40 -0.57 -3.15; Ta 2.43 -1.75 1.89"}, "host_atoms_displaced_over_1_Å_at_the_start": {}, "rise_in_the_cell's_pressure_on_insertion_GPa": -0.14, "estimated_change_at_a_relaxed_volume_eV": {"solution_energy": 0.0, "barrier": -0.03}, "at_the_top": {"neighbours": {"N": {"count": 1, "shortest_Å": 1.4, "mean_Å": 1.4}, "Ta": {"count": 4, "shortest_Å": 2.18, "mean_Å": 2.44}}, "charge_e": 0.42, "volume_Å³": 7.6, "moment_μB": 0.0, "atoms_near": "N -0.76 1.02 -0.57; N 1.05 -1.47 -1.07; Ta 0.44 -0.05 2.14; Ta -2.19 0.19 0.76; Ta -0.35 -2.58 -0.06; Ta 0.15 2.57 0.55; N 1.74 1.58 1.25; N 0.53 -2.10 1.78; Al 2.65 1.29 -0.47; Al -1.78 1.31 -2.01; N -0.63 0.20 -3.02; Ta 2.40 -1.81 0.76; N -1.69 -2.41 -1.59; N 0.84 2.90 -1.51; Ta -0.04 -1.79 -2.88; N 2.61 0.71 -2.22; Al 2.63 -1.17 -2.02; N 3.53 -0.12 0.36"}, "moving_most_across_the_top": "the guest", "at_the_end": {"neighbours": {"Ta": {"count": 6, "shortest_Å": 2.1, "mean_Å": 2.3}}, "charge_e": -1.45, "volume_Å³": 11.3, "moment_μB": 0.0}, "jump_Å": 4.51, "neighbours_left_behind": 7, "other_atoms_that_moved_over_1_Å": [], "band": [[0.0, 0.0], [0.7, 0.78], [1.1, 0.31], [1.1, 0.52], [1.2, 0.95], [1.5, 0.48], [2.2, 0.78], [3.0, 0.45], [3.5, -0.32], [4.1, -0.21], [4.5, -1.58]], "other_bands'_tops_eV": ["1.18", "1.15 (unfinished)", "1.15 (unfinished)", "1.56 (unfinished)", "1.67 (unfinished)"], "moved_with_spin": false, "rise_in_the_cell's_pressure_from_start_to_top_GPa": 1.45}}, {"cell": 1, "took_the_site_of_a_host_atom": "N", "top_over_the_element_eV": {"r²SCAN": 2.66, "PBEsol": 2.41, "RPBE": 2.63}, "in_r²SCAN": {"start's_distance_from_the_void_Å": 2.0, "at_the_start": {"neighbours": {"N": {"count": 1, "shortest_Å": 1.44, "mean_Å": 1.44}, "Ta": {"count": 5, "shortest_Å": 2.21, "mean_Å": 2.33}}, "charge_e": -0.19, "volume_Å³": 8.8, "moment_μB": 0.0, "atoms_near": "N -0.06 0.74 -1.24; Ta 1.73 -1.21 0.66; Ta -1.18 -1.90 0.25; Ta -0.29 2.27 0.27; Ta -0.65 0.01 2.29; Ta 1.99 0.77 -1.37; N 1.30 0.79 2.58; N 2.25 -1.47 -1.37; N -2.89 -0.82 -0.41; N -0.62 -2.26 -1.93; N 3.05 0.36 0.33; N -2.20 2.21 -0.53; Al -0.77 1.73 -2.56; N 0.64 -3.08 0.69; N -1.17 2.08 2.18; N 1.60 2.76 -0.54; Al -3.00 0.76 -1.34; N -2.08 -1.72 2.16"}, "host_atoms_displaced_over_1_Å_at_the_start": {"N": 1}, "rise_in_the_cell's_pressure_on_insertion_GPa": 2.44, "estimated_change_at_a_relaxed_volume_eV": {"solution_energy": -0.1, "barrier": 0.1}, "at_the_top": {"neighbours": {"Al": {"count": 1, "shortest_Å": 2.32, "mean_Å": 2.32}, "N": {"count": 2, "shortest_Å": 1.49, "mean_Å": 1.73}, "Ta": {"count": 5, "shortest_Å": 2.26, "mean_Å": 2.46}}, "charge_e": 0.45, "volume_Å³": 6.1, "moment_μB": 0.0, "atoms_near": "N -0.29 1.28 -0.71; N 1.70 -0.27 -0.97; N -1.43 -1.33 -0.74; Ta 1.71 1.41 0.43; Ta 0.40 -2.24 -0.19; Ta 0.64 -0.56 2.13; Al -1.55 0.20 -1.71; N 0.31 1.52 2.13; Ta -1.67 1.93 1.01; Ta -2.21 -1.03 1.25; Al 0.92 1.02 -2.42; N -0.67 -2.28 1.86; N 2.66 0.19 1.81; N -0.54 0.02 -3.27; Ta 3.04 -1.53 0.34"}, "moving_most_across_the_top": "the guest", "at_the_end": {"neighbours": {"Al": {"count": 1, "shortest_Å": 2.21, "mean_Å": 2.21}, "N": {"count": 2, "shortest_Å": 1.55, "mean_Å": 1.56}, "Ta": {"count": 5, "shortest_Å": 2.27, "mean_Å": 2.43}}, "charge_e": 0.51, "volume_Å³": 6.1, "moment_μB": 0.0}, "jump_Å": 2.21, "neighbours_left_behind": 3, "other_atoms_that_moved_over_1_Å": [], "band": [[0.0, 0.0], [0.2, 0.03], [0.4, -0.02], [0.6, 0.37], [1.1, 1.04], [1.6, 1.69], [2.2, 0.59]], "band's_warnings": ["neb_end_point"], "other_bands'_tops_eV": ["1.83", "2.81 (unfinished)", "2.02 (unfinished)"], "moved_with_spin": false, "rise_in_the_cell's_pressure_from_start_to_top_GPa": -2.38}}, {"cell": 2, "top_over_the_element_eV": {"r²SCAN": 1.21, "PBEsol": 1.16, "RPBE": 1.09}, "in_r²SCAN": {"start's_distance_from_the_void_Å": 2.3, "at_the_start": {"neighbours": {"Al": {"count": 1, "shortest_Å": 2.2, "mean_Å": 2.2}, "N": {"count": 1, "shortest_Å": 1.53, "mean_Å": 1.53}, "Ta": {"count": 4, "shortest_Å": 2.21, "mean_Å": 2.31}}, "charge_e": -0.58, "volume_Å³": 10.7, "moment_μB": 0.0, "atoms_near": "N -1.12 -1.04 0.12; Al -0.23 -1.17 -1.85; Ta 0.22 -1.45 1.65; Ta 1.51 1.11 1.19; Ta -0.29 1.82 -1.28; Ta 2.35 -0.69 -0.74; N 2.28 -0.94 1.48; N 0.71 0.39 3.06; Ta -2.96 -0.60 -0.95; N -2.44 1.44 -1.50; N 1.45 2.84 -0.38; N -1.15 2.95 0.61; N 0.42 -3.22 0.78; N 3.31 1.07 -0.02; Ta -1.52 -3.16 -0.38"}, "host_atoms_displaced_over_1_Å_at_the_start": {}, "rise_in_the_cell's_pressure_on_insertion_GPa": 1.21, "estimated_change_at_a_relaxed_volume_eV": {"solution_energy": -0.01, "barrier": -0.01}, "at_the_top": {"neighbours": {"Al": {"count": 1, "shortest_Å": 2.07, "mean_Å": 2.07}, "Ta": {"count": 6, "shortest_Å": 2.1, "mean_Å": 2.45}}, "charge_e": -1.77, "volume_Å³": 13.7, "moment_μB": 0.0, "atoms_near": "Al -0.93 -1.81 -0.35; Ta -1.12 1.74 0.39; Ta 1.80 -1.19 0.68; Ta 0.63 -0.30 -2.28; Ta 1.72 1.57 -0.59; Ta -2.11 0.11 -1.69; N 2.45 -0.37 -1.10; Ta 0.85 0.73 2.61; N 0.79 2.51 1.21; N 2.65 0.66 1.40; N -3.11 1.01 0.09; N -2.30 -1.77 2.00; Ta -0.56 -1.79 2.99; N 1.57 -1.36 2.86; Ta -0.60 2.55 -2.44"}, "moving_most_across_the_top": "the guest", "at_the_end": {"neighbours": {"Al": {"count": 1, "shortest_Å": 2.49, "mean_Å": 2.49}, "Ta": {"count": 5, "shortest_Å": 2.12, "mean_Å": 2.2}}, "charge_e": -1.63, "volume_Å³": 11.9, "moment_μB": 0.0}, "jump_Å": 2.7, "neighbours_left_behind": 4, "other_atoms_that_moved_over_1_Å": ["Ta 1.1"], "band": [[0.0, 0.0], [0.4, 0.04], [0.1, 0.32], [0.4, -0.01], [0.8, 0.19], [1.2, 0.7], [1.7, 1.0], [2.3, 0.9], [2.7, 0.63], [2.8, 0.48], [2.7, 0.08]], "other_bands'_tops_eV": ["1.04", "1.15", "1.15 (unfinished)", "1.55 (unfinished)", "2.49 (unfinished)"], "moved_with_spin": false, "rise_in_the_cell's_pressure_from_start_to_top_GPa": 0.3}}, {"cell": 2, "top_over_the_element_eV": {"r²SCAN": 2.3, "PBEsol": 2.04, "RPBE": 2.11}, "in_r²SCAN": {"start's_distance_from_the_void_Å": 1.9, "at_the_start": {"neighbours": {"Al": {"count": 1, "shortest_Å": 2.39, "mean_Å": 2.39}, "N": {"count": 3, "shortest_Å": 1.42, "mean_Å": 1.44}, "Ta": {"count": 3, "shortest_Å": 2.58, "mean_Å": 2.72}}, "charge_e": 2.28, "volume_Å³": 1.8, "moment_μB": 0.0, "atoms_near": "N -1.25 -0.32 0.61; N 1.16 0.31 0.79; N 0.03 -0.03 -1.46; Al -1.89 -0.65 -1.31; Ta 2.22 -0.31 -1.27; Ta -0.08 -0.30 2.62; N -0.11 2.70 -0.08; Ta 1.87 2.26 0.22; Ta -0.15 2.19 -2.16; Ta -2.61 1.46 0.82; N -1.32 1.35 2.48; N 2.69 -1.76 0.18; Ta -2.06 -2.18 1.29; N -2.12 -2.38 -0.77; N -0.28 -2.46 2.22; N 2.04 1.94 -1.79; N -3.16 0.74 -1.18; Ta 0.06 -0.75 -3.39; Ta 3.11 -0.37 1.62"}, "host_atoms_displaced_over_1_Å_at_the_start": {}, "rise_in_the_cell's_pressure_on_insertion_GPa": 0.27, "estimated_change_at_a_relaxed_volume_eV": {"solution_energy": 0.0, "barrier": 0.0}, "at_the_top": {"neighbours": {"Al": {"count": 1, "shortest_Å": 2.5, "mean_Å": 2.5}, "N": {"count": 1, "shortest_Å": 1.38, "mean_Å": 1.38}, "Ta": {"count": 3, "shortest_Å": 2.21, "mean_Å": 2.53}}, "charge_e": null, "moment_μB": 0.0, "atoms_near": "N 0.93 1.00 0.17; N 0.73 -1.57 -1.15; Ta -1.79 -0.26 1.28; Ta 0.98 0.68 -2.15; Al -0.91 -2.27 -0.48; N -1.09 0.90 -2.24; N -2.39 -1.14 -0.86; N -0.96 -2.25 1.41; N 2.13 -1.45 1.30; Ta 0.54 1.61 2.35; N -0.30 -0.43 2.88; Ta 2.95 0.38 0.65; Ta -2.79 1.00 -1.00; N -1.66 1.71 2.12; N 2.92 0.09 -1.38; Ta 1.34 3.07 -0.20; Al -1.43 2.98 0.71"}, "moving_most_across_the_top": "the guest", "at_the_end": {"neighbours": {"N": {"count": 1, "shortest_Å": 1.45, "mean_Å": 1.45}, "Ta": {"count": 5, "shortest_Å": 2.31, "mean_Å": 2.46}}, "charge_e": null, "moment_μB": 0.0}, "jump_Å": 3.32, "neighbours_left_behind": 7, "other_atoms_that_moved_over_1_Å": [], "band": [[0.0, 0.0], [0.5, 0.36], [0.7, 0.47], [0.8, 0.7], [1.2, 1.47], [1.7, 1.35], [1.7, 1.25], [2.1, 1.65], [3.2, 1.03], [3.6, 0.13], [3.3, 0.29]], "band's_warnings": ["neb_end_point"], "other_bands'_tops_eV": ["1.65", "1.65", "1.65", "2.18 (unfinished)", "3.61 (unfinished)"], "moved_with_spin": false, "rise_in_the_cell's_pressure_from_start_to_top_GPa": 0.23}}, {"cell": 3, "top_over_the_element_eV": {"r²SCAN": 1.9, "PBEsol": 1.76, "RPBE": 1.89}, "in_r²SCAN": {"start's_distance_from_the_void_Å": 0.8, "at_the_start": {"neighbours": {"N": {"count": 3, "shortest_Å": 1.48, "mean_Å": 1.48}, "Ta": {"count": 6, "shortest_Å": 2.66, "mean_Å": 2.77}}, "charge_e": null, "moment_μB": 0.0, "atoms_near": "N -0.92 0.64 -0.96; N 1.18 0.80 0.41; N 0.14 -1.44 0.38; Ta -1.02 -1.32 2.07; N 0.86 0.31 -2.57; Ta -0.16 1.58 2.24; Ta 2.01 -1.14 1.51; Ta 0.51 2.21 -1.61; Ta -2.78 0.21 -0.34; Ta 2.49 0.32 -1.36; N -2.14 1.64 1.17; Al 0.10 -2.90 -0.85; N 0.55 -0.27 3.12; Ta -1.17 0.09 -3.02; N -2.89 -1.03 1.22; N -2.73 -0.97 -1.97; Ta 2.58 2.23 1.08"}, "host_atoms_displaced_over_1_Å_at_the_start": {"N": 2}, "rise_in_the_cell's_pressure_on_insertion_GPa": 0.91, "estimated_change_at_a_relaxed_volume_eV": {"solution_energy": -0.01, "barrier": 0.01}, "at_the_top": {"neighbours": {"N": {"count": 2, "shortest_Å": 1.45, "mean_Å": 1.46}, "Ta": {"count": 5, "shortest_Å": 2.43, "mean_Å": 2.66}}, "charge_e": null, "moment_μB": 0.0, "atoms_near": "N 0.13 -1.45 0.03; N 1.22 0.80 0.04; N -1.15 1.08 -1.37; Ta -1.02 -1.29 1.79; Ta -0.20 1.51 1.94; Ta 2.03 -1.14 1.21; Ta -2.74 0.21 -0.60; N -2.17 1.67 1.00; N 0.85 0.28 -2.79; N 0.59 -0.27 2.85; Ta 0.55 2.23 -1.85; Ta 2.52 0.29 -1.66; Al 0.11 -2.91 -1.16; N -2.87 -1.07 0.96; Ta -1.15 0.03 -3.24; Ta 2.60 2.27 0.75; N -2.64 -1.05 -2.17"}, "moving_most_across_the_top": "N, 2.1 Å from the guest", "at_the_end": {"neighbours": {"N": {"count": 1, "shortest_Å": 1.5, "mean_Å": 1.5}, "Ta": {"count": 5, "shortest_Å": 2.12, "mean_Å": 2.25}}, "charge_e": -0.43, "volume_Å³": 8.4, "moment_μB": 0.0}, "jump_Å": 3.33, "neighbours_left_behind": 6, "other_atoms_that_moved_over_1_Å": ["N 1.0"], "band": [[0.0, 0.0], [0.3, 0.44], [0.6, 0.13], [0.8, 0.35], [0.8, -0.29], [0.9, 0.12], [1.6, 0.27], [2.4, -0.05], [2.9, -0.53], [3.2, -0.4], [3.3, -0.25]], "band's_warnings": ["neb_end_point"], "other_bands'_tops_eV": ["0.44", "0.53", "0.53", "0.61 (unfinished)", "0.61 (unfinished)"], "moved_with_spin": false, "rise_in_the_cell's_pressure_from_start_to_top_GPa": -0.46}}, {"cell": 3, "top_over_the_element_eV": {"r²SCAN": 0.92, "PBEsol": 0.9, "RPBE": 0.97}, "in_r²SCAN": {"start's_distance_from_the_void_Å": 2.8, "at_the_start": {"neighbours": {"Al": {"count": 2, "shortest_Å": 2.0, "mean_Å": 2.05}, "Ta": {"count": 3, "shortest_Å": 2.08, "mean_Å": 2.26}}, "charge_e": null, "moment_μB": 0.0, "atoms_near": "Al 0.01 -1.53 1.29; Ta -0.47 1.05 -1.73; Al -2.07 -0.02 0.38; Ta 2.25 -0.05 0.35; Ta 0.75 -1.60 -1.66; N 1.98 1.80 1.39; Ta 1.02 0.64 2.84; N -0.40 3.06 -0.66; N 2.72 -0.69 -1.57; N 0.77 -0.06 -3.16; N -0.95 -0.02 3.13; Ta 1.69 2.91 -0.32; N -3.17 -0.94 -0.92; N -3.02 1.64 0.08; Al -2.09 -1.97 -2.00"}, "host_atoms_displaced_over_1_Å_at_the_start": {}, "rise_in_the_cell's_pressure_on_insertion_GPa": 0.3, "estimated_change_at_a_relaxed_volume_eV": {"solution_energy": 0.0, "barrier": -0.01}, "at_the_top": {"neighbours": {"Al": {"count": 4, "shortest_Å": 2.07, "mean_Å": 2.25}, "Ta": {"count": 2, "shortest_Å": 2.15, "mean_Å": 2.15}}, "charge_e": null, "moment_μB": 0.0, "atoms_near": "Al -1.63 0.85 0.96; Al 0.66 -0.35 1.94; Ta 1.66 -0.71 -1.16; Ta 0.27 1.90 -0.99; Al -1.66 -1.02 -1.35; Al -0.01 -2.48 0.18; N -2.79 -0.01 -0.32; N 1.46 0.88 -2.53; Ta 2.97 0.89 0.93; N -1.93 -2.63 -0.18; N -1.74 1.91 -2.20; Ta -0.37 0.76 -3.34; N -2.35 2.58 0.70"}, "moving_most_across_the_top": "the guest", "at_the_end": {"neighbours": {"Al": {"count": 4, "shortest_Å": 2.14, "mean_Å": 2.25}, "Ta": {"count": 3, "shortest_Å": 2.21, "mean_Å": 2.36}}, "charge_e": -2.92, "volume_Å³": 19.2, "moment_μB": 0.0}, "jump_Å": 2.02, "neighbours_left_behind": 1, "other_atoms_that_moved_over_1_Å": [], "band": [[0.0, 0.0], [0.6, 0.42], [1.3, 0.98], [1.7, 0.74], [1.9, 0.49], [2.0, 0.44], [2.0, 0.33]], "other_bands'_tops_eV": ["0.98", "0.98", "1.58 (unfinished)"], "moved_with_spin": false, "rise_in_the_cell's_pressure_from_start_to_top_GPa": 0.55}}], "run_times": ["a search for paths on the learned potential PET-MAD-S 1.6 (113 atoms): 2,349 s on 16 vCPUs (Intel Xeon).", "r²SCAN relaxations and elastic bands in our DFT code, for a guest in a void, 12 runs (113 atoms): 35 to 148 s each on one H100.", "searches for saddles and their ends with a learned potential, and not DFT, 6 runs (113 atoms): 58 to 186 s each on one shared H100.", "searches for lower electronic states, and single points in r²SCAN, PBEsol and RPBE, in our DFT code, 6 runs (113 atoms): 111 to 129 s each on one H100.", "r²SCAN relaxation of an element's crystal in our DFT code (12 atoms): 8 s on 8 vCPUs (AMD EPYC).", "PBEsol relaxation of an element's crystal in our DFT code (12 atoms): 7 s on 8 vCPUs (AMD EPYC).", "RPBE relaxation of an element's crystal in our DFT code (12 atoms): 7 s on 8 vCPUs (AMD EPYC).", "searches for lower electronic states, and single points in r²SCAN, PBEsol and RPBE, in our DFT code, 3 runs (112 atoms): 40 to 44 s each on one H200."]}